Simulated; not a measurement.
{"series": "Responses to fields and strains: Fluorite oxides with 1 uncompensated anion vacancy, in a cell of 32 formula units, stress-free", "what_changes": "the host", "about": "These values are gathered from the members' own records, and the series may have further members that aren't given here. A pair of members is compared in the methods that have both. The methods disagree on it if two put it in opposite orders, each by more than any stated margin, and it's otherwise too close to tell if one is within that margin. Signs are counted likewise. A percentage is null where the mean size is within the margin. Agreement between methods doesn't show that they're right.", "quantities": [{"quantity": "the polar phase's mean static permittivity", "methods_and_checks": ["DFT, for one domain at 0 K, from structures that the learned potential PET-MAD proposed. Each functional has its own relaxations. Against measurements, the static permittivity of stress-free cells in r²SCAN+rVV10 had errors of −31 to +145% (8 values) in HfO2 and its alloys and −11 to +27% (6 values) in ZrO2 and its alloys."], "members": [{"member": "HfO2", "r²SCAN+rVV10": 21.0, "r²SCAN": 21.7, "PBEsol": 22.3, "LDA": 21.2, "HSE06": 20.8}, {"member": "Hf0.75Zr0.25O2", "r²SCAN+rVV10": 21.9, "r²SCAN": 22.6, "PBEsol": 23.3, "LDA": 22.0, "HSE06": 21.7}, {"member": "Hf0.5Zr0.5O2", "r²SCAN+rVV10": 22.9, "r²SCAN": 23.6, "PBEsol": 24.2, "LDA": 22.8, "HSE06": 22.6}, {"member": "Hf0.25Zr0.75O2", "r²SCAN+rVV10": 24.0, "r²SCAN": 24.7, "PBEsol": 25.3, "LDA": 23.7, "HSE06": 23.7}, {"member": "ZrO2", "r²SCAN+rVV10": 25.0, "r²SCAN": 25.8, "PBEsol": 26.3, "LDA": 24.5, "HSE06": 24.7}], "agreement": {"margin": 0.2, "all methods": {"on_each_member's_sign": {"agree": 5, "disagree": 0}, "on_each_pair's_order": {"agree": 10, "disagree": 0}}, "r²SCAN against r²SCAN+rVV10": {"on_each_member's_sign": {"agree": 5, "disagree": 0}, "on_each_pair's_order": {"agree": 10, "disagree": 0}, "mean_difference": 0.72, "mean_absolute_difference_as_percent_of_the_mean_size": 3.1, "mean_absolute_difference_in_changes_between_members_as_percent_of_their_mean_size": 2.0}, "PBEsol against r²SCAN+rVV10": {"on_each_member's_sign": {"agree": 5, "disagree": 0}, "on_each_pair's_order": {"agree": 10, "disagree": 0}, "mean_difference": 1.32, "mean_absolute_difference_as_percent_of_the_mean_size": 5.7, "mean_absolute_difference_in_changes_between_members_as_percent_of_their_mean_size": 2.0}, "LDA against r²SCAN+rVV10": {"on_each_member's_sign": {"agree": 5, "disagree": 0}, "on_each_pair's_order": {"agree": 10, "disagree": 0}, "mean_difference": -0.12, "mean_absolute_difference_as_percent_of_the_mean_size": 1.0, "mean_absolute_difference_in_changes_between_members_as_percent_of_their_mean_size": 17.8}, "HSE06 against r²SCAN+rVV10": {"on_each_member's_sign": {"agree": 5, "disagree": 0}, "on_each_pair's_order": {"agree": 10, "disagree": 0}, "mean_difference": -0.26, "mean_absolute_difference_as_percent_of_the_mean_size": 1.1, "mean_absolute_difference_in_changes_between_members_as_percent_of_their_mean_size": 3.0}}}, {"quantity": "the polar phase's e33, in C/m²", "methods_and_checks": ["DFT, for one domain at 0 K, from structures that the learned potential PET-MAD proposed. Each functional has its own relaxations. Signs are for an axis along the polarisation, as counted from the fluorite structure. This quantity wasn't checked against measurements in HfO2 or ZrO2."], "members": [{"member": "HfO2", "r²SCAN+rVV10": -1.52, "r²SCAN": -1.38, "PBEsol": -1.45, "LDA": -1.6, "HSE06": -1.39}, {"member": "Hf0.75Zr0.25O2", "r²SCAN+rVV10": -1.62, "r²SCAN": -1.47, "PBEsol": -1.54, "LDA": -1.71, "HSE06": -1.45}, {"member": "Hf0.5Zr0.5O2", "r²SCAN+rVV10": -1.69, "r²SCAN": -1.53, "PBEsol": -1.61, "LDA": -1.8, "HSE06": -1.48}, {"member": "Hf0.25Zr0.75O2", "r²SCAN+rVV10": -1.78, "r²SCAN": -1.6, "PBEsol": -1.68, "LDA": -1.91, "HSE06": -1.52}, {"member": "ZrO2", "r²SCAN+rVV10": -1.85, "r²SCAN": -1.65, "PBEsol": -1.74, "LDA": -1.99, "HSE06": -1.56}], "agreement": {"margin": 0.015, "all methods": {"on_each_member's_sign": {"agree": 5, "disagree": 0}, "on_each_pair's_order": {"agree": 10, "disagree": 0}}, "r²SCAN against r²SCAN+rVV10": {"on_each_member's_sign": {"agree": 5, "disagree": 0}, "on_each_pair's_order": {"agree": 10, "disagree": 0}, "mean_difference": 0.166, "mean_absolute_difference_as_percent_of_the_mean_size": 9.8, "mean_absolute_difference_in_changes_between_members_as_percent_of_their_mean_size": 18.3}, "PBEsol against r²SCAN+rVV10": {"on_each_member's_sign": {"agree": 5, "disagree": 0}, "on_each_pair's_order": {"agree": 10, "disagree": 0}, "mean_difference": 0.088, "mean_absolute_difference_as_percent_of_the_mean_size": 5.2, "mean_absolute_difference_in_changes_between_members_as_percent_of_their_mean_size": 12.2}, "LDA against r²SCAN+rVV10": {"on_each_member's_sign": {"agree": 5, "disagree": 0}, "on_each_pair's_order": {"agree": 10, "disagree": 0}, "mean_difference": -0.11, "mean_absolute_difference_as_percent_of_the_mean_size": 6.5, "mean_absolute_difference_in_changes_between_members_as_percent_of_their_mean_size": 19.5}, "HSE06 against r²SCAN+rVV10": {"on_each_member's_sign": {"agree": 5, "disagree": 0}, "on_each_pair's_order": {"agree": 10, "disagree": 0}, "mean_difference": 0.212, "mean_absolute_difference_as_percent_of_the_mean_size": 12.5, "mean_absolute_difference_in_changes_between_members_as_percent_of_their_mean_size": 50.0}}}, {"quantity": "the polar phase's d33 with its plane clamped, in pm/V", "methods_and_checks": ["DFT, for one domain at 0 K, from structures that the learned potential PET-MAD proposed. Each functional has its own relaxations. Signs are for an axis along the polarisation, as counted from the fluorite structure. This quantity wasn't checked against measurements in HfO2 or ZrO2."], "members": [{"member": "HfO2", "r²SCAN+rVV10": -3.88, "r²SCAN": -3.48, "PBEsol": -3.88, "LDA": -4.15, "HSE06": -3.45}, {"member": "Hf0.75Zr0.25O2", "r²SCAN+rVV10": -4.25, "r²SCAN": -3.81, "PBEsol": -4.21, "LDA": -4.56, "HSE06": -3.66}, {"member": "Hf0.5Zr0.5O2", "r²SCAN+rVV10": -4.55, "r²SCAN": -4.04, "PBEsol": -4.49, "LDA": -4.93, "HSE06": -3.8}, {"member": "Hf0.25Zr0.75O2", "r²SCAN+rVV10": -4.9, "r²SCAN": -4.3, "PBEsol": -4.78, "LDA": -5.33, "HSE06": -3.94}, {"member": "ZrO2", "r²SCAN+rVV10": -5.21, "r²SCAN": -4.55, "PBEsol": -5.05, "LDA": -5.67, "HSE06": -4.09}], "agreement": {"margin": 0.05, "all methods": {"on_each_member's_sign": {"agree": 5, "disagree": 0}, "on_each_pair's_order": {"agree": 10, "disagree": 0}}, "r²SCAN against r²SCAN+rVV10": {"on_each_member's_sign": {"agree": 5, "disagree": 0}, "on_each_pair's_order": {"agree": 10, "disagree": 0}, "mean_difference": 0.522, "mean_absolute_difference_as_percent_of_the_mean_size": 11.5, "mean_absolute_difference_in_changes_between_members_as_percent_of_their_mean_size": 20.5}, "PBEsol against r²SCAN+rVV10": {"on_each_member's_sign": {"agree": 5, "disagree": 0}, "on_each_pair's_order": {"agree": 10, "disagree": 0}, "mean_difference": 0.076, "mean_absolute_difference_as_percent_of_the_mean_size": 1.7, "mean_absolute_difference_in_changes_between_members_as_percent_of_their_mean_size": 12.1}, "LDA against r²SCAN+rVV10": {"on_each_member's_sign": {"agree": 5, "disagree": 0}, "on_each_pair's_order": {"agree": 10, "disagree": 0}, "mean_difference": -0.37, "mean_absolute_difference_as_percent_of_the_mean_size": 8.1, "mean_absolute_difference_in_changes_between_members_as_percent_of_their_mean_size": 15.1}, "HSE06 against r²SCAN+rVV10": {"on_each_member's_sign": {"agree": 5, "disagree": 0}, "on_each_pair's_order": {"agree": 10, "disagree": 0}, "mean_difference": 0.77, "mean_absolute_difference_as_percent_of_the_mean_size": 16.9, "mean_absolute_difference_in_changes_between_members_as_percent_of_their_mean_size": 52.9}}}, {"quantity": "the tetragonal phase's mean static permittivity", "methods_and_checks": ["DFT, for one domain at 0 K, from structures that the learned potential PET-MAD proposed. Each functional has its own relaxations. Against measurements, the static permittivity of stress-free cells in r²SCAN+rVV10 had errors of −31 to +145% (8 values) in HfO2 and its alloys and −11 to +27% (6 values) in ZrO2 and its alloys."], "members": [{"member": "HfO2", "r²SCAN+rVV10": 76.3, "r²SCAN": 111.0, "PBEsol": 85.4, "LDA": 59.7, "HSE06": 77.5}, {"member": "Hf0.75Zr0.25O2", "r²SCAN+rVV10": 68.8, "r²SCAN": 96.6, "PBEsol": 74.3, "LDA": 52.0, "HSE06": 70.7}, {"member": "Hf0.5Zr0.5O2", "r²SCAN+rVV10": 60.9, "r²SCAN": 78.0, "PBEsol": 65.3, "LDA": 47.8, "HSE06": 62.9}, {"member": "Hf0.25Zr0.75O2", "r²SCAN+rVV10": 53.7, "r²SCAN": 64.3, "PBEsol": 57.8, "LDA": 44.2, "HSE06": 56.2}, {"member": "ZrO2", "r²SCAN+rVV10": 48.5, "r²SCAN": 55.8, "PBEsol": 52.2, "LDA": 41.1, "HSE06": 51.6}], "agreement": {"margin": 0.6, "all methods": {"on_each_member's_sign": {"agree": 5, "disagree": 0}, "on_each_pair's_order": {"agree": 10, "disagree": 0}}, "r²SCAN against r²SCAN+rVV10": {"on_each_member's_sign": {"agree": 5, "disagree": 0}, "on_each_pair's_order": {"agree": 10, "disagree": 0}, "mean_difference": 19.5, "mean_absolute_difference_as_percent_of_the_mean_size": 31.6, "mean_absolute_difference_in_changes_between_members_as_percent_of_their_mean_size": 101.8}, "PBEsol against r²SCAN+rVV10": {"on_each_member's_sign": {"agree": 5, "disagree": 0}, "on_each_pair's_order": {"agree": 10, "disagree": 0}, "mean_difference": 5.36, "mean_absolute_difference_as_percent_of_the_mean_size": 8.7, "mean_absolute_difference_in_changes_between_members_as_percent_of_their_mean_size": 17.3}, "LDA against r²SCAN+rVV10": {"on_each_member's_sign": {"agree": 5, "disagree": 0}, "on_each_pair's_order": {"agree": 10, "disagree": 0}, "mean_difference": -12.7, "mean_absolute_difference_as_percent_of_the_mean_size": 20.6, "mean_absolute_difference_in_changes_between_members_as_percent_of_their_mean_size": 36.6}, "HSE06 against r²SCAN+rVV10": {"on_each_member's_sign": {"agree": 5, "disagree": 0}, "on_each_pair's_order": {"agree": 10, "disagree": 0}, "mean_difference": 2.14, "mean_absolute_difference_as_percent_of_the_mean_size": 3.5, "mean_absolute_difference_in_changes_between_members_as_percent_of_their_mean_size": 6.2}}}, {"quantity": "the monoclinic phase's mean static permittivity", "methods_and_checks": ["DFT, for one domain at 0 K, from structures that the learned potential PET-MAD proposed. Each functional has its own relaxations. Against measurements, the static permittivity of stress-free cells in r²SCAN+rVV10 had errors of −31 to +145% (8 values) in HfO2 and its alloys and −11 to +27% (6 values) in ZrO2 and its alloys."], "members": [{"member": "HfO2", "r²SCAN+rVV10": 17.3, "r²SCAN": 17.7, "PBEsol": 18.3, "LDA": 17.6, "HSE06": 16.9}, {"member": "Hf0.75Zr0.25O2", "r²SCAN+rVV10": 17.9, "r²SCAN": 18.2, "PBEsol": 18.8, "LDA": 18.0, "HSE06": 17.4}, {"member": "Hf0.5Zr0.5O2", "r²SCAN+rVV10": 18.5, "r²SCAN": 18.8, "PBEsol": 19.4, "LDA": 18.5, "HSE06": 18.0}, {"member": "Hf0.25Zr0.75O2", "r²SCAN+rVV10": 19.2, "r²SCAN": 19.4, "PBEsol": 20.0, "LDA": 19.1, "HSE06": 18.6}, {"member": "ZrO2", "r²SCAN+rVV10": 19.9, "r²SCAN": 20.1, "PBEsol": 20.7, "LDA": 19.6, "HSE06": 19.2}], "agreement": {"margin": 0.2, "all methods": {"on_each_member's_sign": {"agree": 5, "disagree": 0}, "on_each_pair's_order": {"agree": 10, "disagree": 0}}, "r²SCAN against r²SCAN+rVV10": {"on_each_member's_sign": {"agree": 5, "disagree": 0}, "on_each_pair's_order": {"agree": 10, "disagree": 0}, "mean_difference": 0.28, "mean_absolute_difference_as_percent_of_the_mean_size": 1.5, "mean_absolute_difference_in_changes_between_members_as_percent_of_their_mean_size": 7.7}, "PBEsol against r²SCAN+rVV10": {"on_each_member's_sign": {"agree": 5, "disagree": 0}, "on_each_pair's_order": {"agree": 10, "disagree": 0}, "mean_difference": 0.88, "mean_absolute_difference_as_percent_of_the_mean_size": 4.7, "mean_absolute_difference_in_changes_between_members_as_percent_of_their_mean_size": 7.7}, "LDA against r²SCAN+rVV10": {"on_each_member's_sign": {"agree": 5, "disagree": 0}, "on_each_pair's_order": {"agree": 10, "disagree": 0}, "mean_difference": 0.0, "mean_absolute_difference_as_percent_of_the_mean_size": 0.9, "mean_absolute_difference_in_changes_between_members_as_percent_of_their_mean_size": 21.5}, "HSE06 against r²SCAN+rVV10": {"on_each_member's_sign": {"agree": 5, "disagree": 0}, "on_each_pair's_order": {"agree": 10, "disagree": 0}, "mean_difference": -0.54, "mean_absolute_difference_as_percent_of_the_mean_size": 2.9, "mean_absolute_difference_in_changes_between_members_as_percent_of_their_mean_size": 10.8}}}]}